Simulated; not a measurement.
{"formula": "Sc3Au2Ga", "space_group": "P4/mmm", "property": "orbital make-up of the electronic states", "method": {"name": "r²SCAN, with Löwdin's projections of the states", "program": "our DFT code", "known_error": "In our tests on 61 crystals, our DFT code and VASP agreed within 0.05 eV on a centre and 1 point on a share nine times in ten, but another choice of orbitals often changes a share by 10 to 60% of itself, and typically moves a centre by 0.1 eV, or by 0.3 for an early metal's d and 0.7 for a metal's p."}, "notes": ["Our DFT code projects the states on free atoms' orbitals, made orthogonal by Löwdin's method, and our own script averages over energy, so counts and shares are approximate.", "A shell's centre is the mean energy of the middle 80% of its filled states, over all its element's atoms, and its marks are the means around their 10% and 90% points. Its count includes its share of the bonds, so a formally empty shell has one too.", "Energies are from the Fermi level, and states are counted down to −12 eV, or −17 for Sc 3d, Ga 4s and Ga 4p. A shell may have gaps between its marks, so its centre is a mean and needn't be a level. Weight in a distant band can pull a mark far out, and the centre too.", "Densities of states are of both spins, and are converged to about 5%, except beside narrow peaks and in dips. Those at the Fermi level are averaged over about 0.1 eV, so beside a steep edge they take in its tail.", "The rest of the states lies in shells that aren't named, such as most elements' outer s, or in no orbital, as between the atoms. Most metals' empty p shells aren't projected on, so their neighbours' counts and shares take in part of that weight.", "The d shell of Sc is wide enough to take in part of the neighbours' states, so its weight in the filled states and at the Fermi level can be too high.", "These states are calculated without spin–orbit coupling, which would split Au 5d."], "values": {"filled_shells": {"Sc 3d": {"electrons_per_atom": 1.9, "centre_eV": -2.32, "lower_mark_eV": -5.9, "upper_mark_eV": -0.3}, "Au 5d": {"electrons_per_atom": 9.6, "centre_eV": -5.24, "lower_mark_eV": -6.0, "upper_mark_eV": -4.2}, "Ga 4s": {"electrons_per_atom": 1.3, "centre_eV": -6.66, "lower_mark_eV": -8.5, "upper_mark_eV": -3.3}, "Ga 4p": {"electrons_per_atom": 2.6, "centre_eV": -2.56, "lower_mark_eV": -6.2, "upper_mark_eV": -0.7}}, "states_at_the_fermi_level_per_eV_per_atom": 0.56, "mean_states_per_eV_per_atom_in_ranges_from_the_fermi_level": {"−1.5 to 0 eV": 0.54, "−0.3 to 0 eV": 0.53, "0 to 0.3 eV": 0.6, "0 to 1.5 eV": 1.11}, "shares_at_the_fermi_level_percent": {"Sc 3d": 68, "Ga 4p": 6, "Au 5d": 6, "Ga 4s": 1, "the rest": 20}, "states_at_the_fermi_level_per_eV_per_atom_of_its_element": {"Sc 3d": 0.76, "Au 5d": 0.093, "Ga 4s": 0.026, "Ga 4p": 0.19}}, "structure": {"cell": {"a": 3.367, "c": 10.145}, "sites": [["Sc", "1a", 0, 0, 0], ["Sc", "2g", 0, 0, 0.3355], ["Au", "2h", 0.5, 0.5, 0.1742], ["Ga", "1d", 0.5, 0.5, 0.5]], "relaxed_in": "r²SCAN", "starting_structure": "a calculated one from the Open Quantum Materials Database"}, "ground_state": {"method": "r²SCAN", "program": "our DFT code", "energy_above_hull_meV_per_atom": 10, "magnetic_order": "none"}, "notes_on_the_results": {"notes": ["Within 1.5 eV of the Fermi level the density of states, per eV and atom and averaged over about 0.1 eV, is highest (1.57) at +1.05 eV. Within 1.5 eV of the Fermi level it is lowest (0.43) at the lower end of that range."]}, "run_times": {"this_property": ["Our DFT code, r²SCAN single point with density of states (6 atoms, 484 k-points, 2,800-point k-mesh for the density of states): 34 s on 4 vCPUs (AMD EPYC)."]}}